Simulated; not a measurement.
{"formula": "RbNaPtCl6", "space_group": "P312", "property": "refractive index and optical absorption", "method": {"name": "r²SCAN+rVV10 by independent particles, moved to HSE06's gap, without excitons, local fields, phonons or spin–orbit coupling", "program": "dft", "known_error": "In our tests on 54 crystals with direct gaps over 1.2 eV, it missed the refractive index measured below the gap by 3% on average, while Abbe numbers were about a quarter too high, and absorption near the edge was often only half the measured."}, "notes": ["If p, d or f levels of Pt form a band edge, spin–orbit coupling mixes them, which can brighten a weak or forbidden transition, though not one that parity forbids.", "If this gap lies between the filled and the empty d levels of Pt, excitations within that shell can absorb light far below it.", "The onsets share the error of HSE06's gap. We have no test on such crystals, and in our tests on nine compounds of Pd, Pt or Ir without moments, none an oxide, fluoride or chloride, HSE06 missed the measured gap by 0.3 eV on average, either way.", "The remaining notes are on the crystal's structure and ground state.", "In our tests on compounds of Rh, Ir, Pd, Pt or Au with oxygen or a halogen, the gap in r²SCAN+rVV10 was typically 30 to 50% narrower than HSE06's, which may itself be too wide.", "With spin–orbit coupling a gap in r²SCAN+rVV10 is usually too narrow, so it needn't be nearer the real one than the gap without."], "caution": "Some of these results are doubtful; see the notes after them.", "values": {"refractive_index_at_long_wavelengths": 1.78, "electronic_permittivity": 3.17, "refractive_index_at_589_nm": 1.84, "refractive_index_at_589_nm_by_polarisation": {"across c": 1.84, "along c": 1.83}, "birefringence_at_long_wavelengths": 0.005, "birefringence_at_589_nm": 0.008, "abbe_number": 18, "onset_of_direct_absorption_at_1_per_μm_eV": 3.71, "onset_above_band_gap_eV": 0.1, "onset_of_direct_absorption_at_10_per_μm_eV": 4.14, "direct_absorption_at_589_nm_per_μm": 0, "efficiency_of_an_ideal_solar_cell_0.5_μm_thick_by_direct_absorption_percent": 0.5}, "structure": {"cell": {"a": 6.702, "c": 6.893}, "sites": [["Rb", "1a", 0, 0, 0], ["Na", "1d", "1/3", "2/3", 0.5], ["Pt", "1f", "2/3", "1/3", 0.5], ["Cl", "6l", 0.3882, 0.0467, 0.6972]], "relaxed_in": "r²SCAN+rVV10", "starting_structure": "a calculated one from the Alexandria database"}, "ground_state": {"method": "r²SCAN+rVV10", "program": "dft", "energy_above_hull_meV_per_atom": 85, "magnetic_order": "none"}, "notes_on_the_results": {"notes": ["Every transition is moved up by 1.14 eV, which makes the least direct gap 3.64 eV, as in HSE06. The band gap in HSE06 is 3.61 eV, and without phonons nothing is absorbed between the two.", "The transition across r²SCAN+rVV10's least direct gap, at L, is forbidden or nearly so: its Kane energy 2|p|²/m is under 0.01 eV. The first transition at that point whose mean Kane energy is 1 eV or more lies 1.21 eV higher.", "The polarisations' onsets lie close together: their spread, from where one reaches 1 per μm to where all do, is 0.05 eV.", "Up to 11 eV, the mean ε₂, smoothed by 0.1 eV, has peaks of 0.82 at 4.0 eV, 5.1 at 4.8 eV and 14 at 6.4 eV.", "Spin–orbit coupling, which is left out, narrows the least direct gap by 0.13 eV, and may move the onsets by as much."]}, "run_times": {"this_property": ["HSE06 single point with band energies (9 atoms, 4×4×4 k-mesh, bands at 2 k-points): 50 s on 16 vCPUs (Intel Xeon).", "r²SCAN+rVV10 single point with independent-particle optics (9 atoms, 81 k-points, 92 bands, k·p interpolation between the k-points): 48 s on 4 vCPUs (Intel Xeon).", "r²SCAN+rVV10 single point with independent-particle optics (9 atoms, 81 k-points, 1 k-point for the optics, 23 empty bands): 35 s on 4 vCPUs (Intel Xeon).", "Together these used 19 vCPU-minutes."]}}